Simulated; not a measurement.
{"material": "amorphous SiO₂/largely crystalline HfO₂ with an oxide layer of 75% W and 25% Rb", "family": "dipole layers between amorphous silica and largely crystalline hafnia", "design": {"dopant": "W", "codopant": "Rb", "share": 25}, "added_cations_1e14_per_cm2": {"Rb": 1.81, "W": 5.44}, "method": "Learned potentials made this structure. NEP89 quenched the two films, and PET-MAD relaxed them, and then, with every mass set to 25 u, melted the middle of the stack at 5000 K, held it at 3200 K for 4.5 ps, cooled it to 1400 K in 9 ps and then to 100 K, and relaxed it. r²SCAN at 500 eV (PAW, Γ point, dipole correction) then relaxed it for up to 12 steps, towards 0.12 eV/Å. Atoms tagged 0 stayed where the potentials put them, and those tagged 2 moved as one body. The undoped stacks' and crystalline oxides' values were calculated beforehand in the DFT code, with the same PAW files. A threshold shift is the vacuum step of a blank, which is the same stack with a layer of HfO₂, less this stack's.", "check_against_measurements": "This method missed its check: for six elements, differences between mean shifts were 0.32 V off, where 0.25 was allowed and predicting no change gives 0.44. That supports a large change's direction, and not its size. The other quantities are unchecked. No measured shift was compared for Rb. No measured shift was compared for W.", "limits": "There is no silicon channel, gate metal or fixed charge, and the layer was put at the interface by hand. The potentials have no explicit long-range electrostatics. PET-MAD's energies favour large dipoles more than r²SCAN's do, so it probably exaggerates differences between layers. The slab's free faces can set its gap. The melt's height is fixed by an assumed volume for each oxide, which the added thickness mostly repeats.", "note": "This is one small glass. Its step scatters from glass to glass by 0.6 to 1.2 V, depending on the layer, so only the mean of many is a prediction. A state's shares are as the DFT code divides it among the atoms, and another division would give other shares.", "zero_of_the_shifts": "The blank only adds HfO₂ to HfO₂, which should shift nothing, yet its vacuum step lies 0.26 ± 0.05 V from that of the stack with no layer, for an unknown cause. So the zero of these shifts is unsure by about that much, and those from the blank were mostly more negative than the measured ones.", "threshold_shift_of_all_cells_V": {"mean": -0.943, "standard_error": 0.091, "cells": 125, "mean_from_the_stack_with_no_layer": -0.665}, "r2SCAN": {"vacuum_step_hafnia_less_silica_eV": -1.77, "slab_gap_eV": 1.58, "highest_filled_state_shares": {"Si": 0.05, "O": 0.94, "Hf": 0.0, "W": 0.0, "Rb": 0.01}, "lowest_empty_state_shares": {"Si": 0.0, "O": 0.39, "Hf": 0.06, "W": 0.55, "Rb": 0.0}, "threshold_shift_V": -0.312, "largest_force_left_eV_per_angstrom": 0.088, "dopants": {"Rb": {"effective_coordination_number": 5.96, "oxygen_bond_angstrom": 3.042, "share_of_its_oxygens_on_Si": 0.38, "share_of_its_oxygens_on_Hf": 0.15}, "W": {"effective_coordination_number": 4.48, "oxygen_bond_angstrom": 1.828, "share_of_its_oxygens_on_Si": 0.2, "share_of_its_oxygens_on_Hf": 0.44}}, "Si_O_Si_bridges": 45, "oxygens_on_one_Si": 6, "O_O_bonds": 0}, "structure_from_the_learned_potentials": {"cell_angstrom": [10.5, 10.5, 30.0], "elements": "Si Si Si O O Si O Si O O O O O Si O Si O Si O O O Si O O Si O O O O O Si Si Si O Si Si O Si O O O O Si O Si O O O O O Si Si O O O Si Si O O O Si O O Si O O O O O O O O Hf O O O Hf O O O O O O O O O O O Hf Hf O O O O Hf O Hf Hf Hf Hf Hf O O O O Hf O Hf O Hf Hf O O O O Hf O O Hf O Hf Hf Hf O O Hf Hf O Hf Hf O O O O Hf O O O O O O O O O O W W O Rb Rb O O O O O O O O W O O W W O W O O O O O O", "tags": "100000100111101010100010000011111100110000011010001111111110111101101000122212212212222111111221112121211212122211211122211221112212212111221221111111111111111111111111111", "positions_angstrom": [[3.756, 5.832, 11.883], [4.351, 6.326, 8.73], [2.448, 8.462, 7.881], [2.838, 4.144, 6.041], [7.627, 9.33, 5.183], [5.653, 1.527, 7.63], [5.177, 0.773, 8.935], [7.677, 0.293, 5.878], [6.146, 0.677, 6.311], [1.284, 3.418, 13.032], [7.278, 5.342, 11.86], [3.989, 6.208, 10.314], [2.475, 6.647, 12.417], [7.079, 5.138, 5.983], [7.54, 10.067, 11.172], [1.261, 4.443, 6.291], [9.412, 2.54, 12.198], [0.442, 7.311, 6.232], [5.223, 9.058, 10.259], [1.574, 8.473, 6.498], [0.241, 3.421, 5.49], [9.214, 2.897, 5.806], [0.896, 3.666, 10.503], [8.537, 1.519, 5.147], [8.112, 7.9, 5.813], [5.745, 7.101, 8.572], [7.882, 7.853, 7.434], [10.353, 6.924, 7.682], [9.117, 4.368, 9.611], [10.235, 10.367, 11.593], [0.054, 7.612, 9.172], [9.068, 10.133, 10.497], [8.605, 5.351, 10.854], [0.375, 6.204, 9.92], [7.291, 6.694, 8.423], [4.309, 4.074, 6.719], [6.715, 7.992, 12.37], [6.602, 6.439, 12.874], [3.362, 9.729, 8.229], [4.557, 2.524, 7.032], [8.149, 4.062, 5.422], [8.451, 0.153, 7.295], [8.473, 1.536, 8.164], [9.488, 8.73, 9.734], [4.241, 10.138, 9.516], [7.405, 5.312, 7.575], [1.438, 8.45, 9.141], [3.285, 7.091, 7.795], [7.002, 2.208, 8.234], [9.685, 7.836, 5.379], [6.153, 9.296, 11.589], [0.033, 3.594, 11.958], [8.046, 6.586, 9.856], [3.606, 4.236, 12.111], [2.186, 10.055, 12.811], [0.578, 9.796, 12.826], [3.507, 0.295, 12.233], [9.044, 0.964, 9.568], [8.911, 5.122, 16.585], [4.376, 4.826, 8.154], [2.874, 3.243, 13.158], [5.022, 6.186, 12.841], [3.541, 1.792, 12.795], [0.254, 4.626, 9.374], [0.984, 4.418, 7.91], [3.285, 0.267, 10.638], [5.037, 10.143, 12.54], [9.368, 2.627, 7.404], [7.261, 6.292, 14.392], [7.318, 6.586, 5.249], [1.026, 5.926, 5.653], [5.529, 4.662, 5.794], [0.814, 9.804, 20.711], [3.746, 6.403, 23.031], [6.233, 1.157, 24.79], [3.746, 9.903, 23.032], [6.516, 2.992, 20.79], [6.276, 6.404, 22.833], [1.028, 6.399, 22.854], [5.03, 4.574, 21.216], [6.232, 4.655, 24.787], [3.434, 1.15, 24.85], [5.213, 1.149, 21.168], [8.673, 8.151, 24.853], [0.988, 4.65, 24.81], [6.233, 8.16, 24.783], [9.002, 2.896, 23.038], [3.11, 6.204, 14.867], [3.823, 7.972, 19.571], [0.862, 6.462, 20.54], [2.899, 6.272, 20.51], [10.046, 2.982, 18.926], [5.06, 6.328, 19.288], [6.275, 9.91, 22.829], [2.285, 6.401, 24.433], [7.743, 10.487, 15.192], [6.461, 6.281, 20.724], [9.027, 1.144, 18.989], [10.12, 1.148, 23.333], [0.147, 4.757, 17.668], [7.526, 9.902, 24.418], [5.138, 8.211, 21.169], [1.03, 9.902, 22.852], [7.557, 7.917, 20.212], [10.445, 4.72, 21.276], [2.284, 2.899, 24.433], [7.648, 1.334, 20.492], [10.117, 4.648, 23.336], [10.097, 9.876, 19.091], [7.526, 6.401, 24.42], [2.285, 9.901, 24.434], [9.002, 9.899, 23.036], [2.851, 2.94, 20.449], [4.783, 2.117, 16.529], [6.277, 2.9, 22.83], [0.814, 3.073, 20.588], [2.784, 1.711, 17.99], [2.486, 0.277, 20.598], [7.525, 2.898, 24.419], [3.433, 8.151, 24.85], [4.864, 4.653, 23.314], [3.662, 4.631, 19.606], [6.436, 9.899, 20.472], [1.03, 2.895, 22.851], [3.748, 2.902, 23.034], [8.846, 8.244, 18.614], [3.806, 1.239, 19.64], [7.438, 2.078, 17.767], [4.863, 8.155, 23.312], [4.865, 1.153, 23.313], [1.689, 5.98, 17.09], [0.989, 8.152, 24.81], [8.672, 4.648, 24.851], [10.286, 8.087, 21.256], [10.118, 8.151, 23.335], [7.562, 4.641, 20.603], [1.856, 8.317, 19.781], [10.357, 1.225, 20.968], [0.989, 1.152, 24.81], [8.675, 1.147, 24.852], [0.306, 8.198, 12.891], [9.003, 6.4, 23.041], [3.432, 4.652, 24.848], [5.357, 6.216, 16.2], [3.642, 7.762, 17.505], [1.441, 7.119, 13.978], [2.709, 2.43, 16.269], [9.521, 8.789, 16.626], [6.946, 2.376, 13.023], [5.008, 9.696, 15.908], [4.814, 9.888, 19.217], [1.801, 8.377, 15.116], [6.673, 3.844, 15.638], [10.451, 10.449, 14.208], [1.486, 4.659, 19.283], [1.174, 3.365, 16.562], [2.278, 1.01, 15.444], [5.235, 2.954, 19.126], [6.138, 3.134, 17.231], [0.369, 5.993, 14.698], [3.81, 4.522, 17.473], [7.217, 5.82, 16.254], [9.388, 10.301, 15.698], [3.29, 3.438, 14.736], [3.447, 6.179, 16.606], [9.69, 1.045, 16.921], [7.62, 9.981, 18.78], [9.782, 5.13, 11.978], [7.553, 7.294, 17.24], [6.66, 4.803, 17.882], [10.05, 6.549, 18.886]]}, "structure_after_r2SCAN": {"cell_angstrom": [10.5, 10.5, 30.0], "elements": "Si Si Si O O Si O Si O O O O O Si O Si O Si O O O Si O O Si O O O O O Si Si Si O Si Si O Si O O O O Si O Si O O O O O Si Si O O O Si Si O O O Si O O Si O O O O O O O O Hf O O O Hf O O O O O O O O O O O Hf Hf O O O O Hf O Hf Hf Hf Hf Hf O O O O Hf O Hf O Hf Hf O O O O Hf O O Hf O Hf Hf Hf O O Hf Hf O Hf Hf O O O O Hf O O O O O O O O O O W W O Rb Rb O O O O O O O O W O O W W O W O O O O O O", "tags": "100000100111101010100010000011111100110000011010001111111110111101101000122212212212222111111221112121211212122211211122211221112212212111221221111111111111111111111111111", "positions_angstrom": [[3.684, 5.794, 11.835], [4.351, 6.326, 8.73], [2.448, 8.462, 7.881], [2.838, 4.144, 6.041], [7.627, 9.33, 5.183], [5.653, 1.527, 7.63], [5.174, 0.792, 8.947], [7.677, 0.293, 5.878], [6.146, 0.677, 6.311], [1.239, 3.414, 12.991], [7.193, 5.302, 11.773], [3.967, 6.212, 10.296], [2.354, 6.558, 12.311], [7.079, 5.138, 5.983], [7.548, 10.045, 11.167], [1.261, 4.443, 6.291], [9.366, 2.507, 12.159], [0.442, 7.311, 6.232], [5.234, 9.056, 10.222], [1.574, 8.473, 6.498], [0.241, 3.421, 5.49], [9.214, 2.897, 5.806], [0.85, 3.65, 10.485], [8.537, 1.519, 5.147], [8.112, 7.9, 5.813], [5.745, 7.101, 8.572], [7.882, 7.853, 7.434], [10.353, 6.924, 7.682], [9.088, 4.363, 9.573], [10.279, 10.376, 11.509], [0.054, 7.604, 9.172], [9.068, 10.129, 10.468], [8.56, 5.325, 10.818], [0.361, 6.192, 9.913], [7.291, 6.694, 8.423], [4.309, 4.074, 6.719], [6.679, 7.955, 12.311], [6.524, 6.4, 12.786], [3.362, 9.729, 8.229], [4.557, 2.524, 7.032], [8.149, 4.062, 5.422], [8.451, 0.153, 7.295], [8.473, 1.536, 8.164], [9.477, 8.727, 9.704], [4.246, 10.138, 9.498], [7.405, 5.312, 7.575], [1.442, 8.435, 9.144], [3.285, 7.091, 7.795], [7.002, 2.208, 8.234], [9.685, 7.836, 5.379], [6.15, 9.282, 11.556], [-0.026, 3.568, 11.929], [8.051, 6.594, 9.85], [3.582, 4.19, 12.04], [2.172, 9.958, 12.774], [0.555, 9.736, 12.743], [3.47, 0.241, 12.195], [9.03, 0.971, 9.566], [8.73, 5.031, 16.432], [4.376, 4.826, 8.154], [2.825, 3.203, 13.071], [4.937, 6.192, 12.793], [3.474, 1.741, 12.737], [0.229, 4.623, 9.358], [0.984, 4.418, 7.91], [3.262, 0.233, 10.607], [5.008, 10.106, 12.51], [9.368, 2.627, 7.404], [7.171, 6.238, 14.295], [7.318, 6.586, 5.249], [1.026, 5.926, 5.653], [5.529, 4.662, 5.794], [0.625, 9.739, 20.491], [3.551, 6.343, 22.809], [6.038, 1.096, 24.568], [3.551, 9.842, 22.811], [6.324, 2.931, 20.576], [6.08, 6.343, 22.612], [0.833, 6.339, 22.633], [4.835, 4.52, 21.003], [6.037, 4.594, 24.566], [3.238, 1.089, 24.629], [5.014, 1.091, 20.96], [8.478, 8.091, 24.632], [0.792, 4.589, 24.589], [6.038, 8.099, 24.562], [8.807, 2.836, 22.817], [2.918, 6.062, 14.702], [3.625, 7.92, 19.345], [0.676, 6.393, 20.327], [2.708, 6.208, 20.277], [9.877, 2.912, 18.71], [4.855, 6.269, 19.068], [6.08, 9.85, 22.608], [2.09, 6.34, 24.212], [7.581, 10.402, 14.944], [6.248, 6.22, 20.505], [8.849, 1.08, 18.793], [9.925, 1.088, 23.112], [-0.028, 4.679, 17.473], [7.331, 9.841, 24.196], [4.93, 8.146, 20.953], [0.834, 9.841, 22.631], [7.35, 7.856, 20.025], [10.254, 4.649, 21.06], [2.089, 2.838, 24.212], [7.452, 1.276, 20.293], [9.922, 4.587, 23.114], [9.927, 9.82, 18.87], [7.33, 6.34, 24.199], [2.089, 9.84, 24.213], [8.807, 9.838, 22.815], [2.673, 2.865, 20.259], [4.589, 1.993, 16.38], [6.082, 2.839, 22.609], [0.635, 3.002, 20.381], [2.555, 1.664, 17.812], [2.298, 0.211, 20.383], [7.33, 2.837, 24.198], [3.238, 8.09, 24.628], [4.669, 4.592, 23.093], [3.464, 4.552, 19.397], [6.246, 9.835, 20.255], [0.835, 2.834, 22.63], [3.553, 2.841, 22.813], [8.675, 8.177, 18.448], [3.621, 1.163, 19.43], [7.238, 1.998, 17.593], [4.668, 8.094, 23.09], [4.67, 1.092, 23.092], [1.547, 5.908, 16.951], [0.794, 8.091, 24.589], [8.476, 4.587, 24.63], [10.076, 8.025, 21.024], [9.923, 8.09, 23.114], [7.356, 4.586, 20.387], [1.665, 8.25, 19.586], [10.159, 1.159, 20.76], [0.794, 1.092, 24.589], [8.48, 1.086, 24.631], [0.217, 8.148, 12.743], [8.808, 6.34, 22.82], [3.237, 4.592, 24.627], [5.184, 6.133, 16.003], [3.47, 7.712, 17.291], [1.286, 7.028, 13.854], [2.52, 2.374, 16.096], [9.307, 8.718, 16.448], [6.89, 2.356, 12.867], [4.825, 9.597, 15.629], [4.637, 9.831, 18.998], [1.666, 8.265, 15.01], [6.503, 3.749, 15.459], [10.372, 10.355, 14.105], [1.305, 4.575, 19.094], [0.985, 3.32, 16.33], [2.094, 0.97, 15.245], [5.035, 2.886, 18.931], [5.937, 3.041, 17.031], [0.183, 5.935, 14.579], [3.638, 4.424, 17.282], [7.046, 5.733, 16.135], [9.21, 10.224, 15.515], [3.245, 3.391, 14.645], [3.291, 6.104, 16.429], [9.483, 0.978, 16.732], [7.447, 9.913, 18.598], [9.719, 5.105, 11.95], [7.367, 7.206, 17.119], [6.444, 4.714, 17.711], [9.873, 6.475, 18.68]]}, "run_times": ["melt and quench of 2 cells with the learned potential PET-MAD, 64 runs (171 atoms): 2,789 to 5,677 s each on 4 vCPUs (AMD EPYC, Intel Xeon).", "r²SCAN relaxation, 128 runs (171 atoms): 146 to 1,477 s each on 16 vCPUs (AMD EPYC, Intel Xeon).", "HSE06 single point, 4 runs (171 atoms): 483 to 1,180 s each on 16 vCPUs (AMD EPYC, Intel Xeon)."]}